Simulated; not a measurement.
{"formula": "Li4TiO4", "space_group": "Cmcm", "property": "band gap under pressure", "method": {"name": "r²SCAN, from cells of slightly less and more volume with the shape and atoms relaxed, at 0 K", "program": "dft", "known_error": "In our tests of r²SCAN on nine mostly stiff crystals without moments, the gap's dE/d ln V was on average 1.0 eV from the measured one and its dE/dP 7 meV per GPa, though a soft crystal's error per GPa can be many times that."}, "notes": ["The remaining notes are on the crystal's structure and ground state.", "In a wide-gap oxide of Ti, V, Nb, Ta, Mo or W, the gap in r²SCAN is typically 0 to 15% below the measured edge of absorption, by our tests."], "caution": "Some of these results are doubtful; see the notes after them.", "structure": {"cell": {"a": 7.884, "b": 7.357, "c": 6.12}, "sites": [["Li", "8e", 0.1593, 0, 0], ["Li", "8g", 0.1456, 0.2682, 0.25], ["Ti", "4c", 0, 0.6589, 0.25], ["O", "8f", 0, 0.2031, 0.5016], ["O", "8g", 0.1982, 0.5308, 0.25]], "relaxed_in": "r²SCAN", "starting_structure": "a calculated one from the Materials Project"}, "values": {"gap_slope_with_pressure_meV_per_GPa": 7.5, "gap_slope_with_log_volume_eV": -0.64, "least_direct_gap_slope_with_log_volume_eV": -0.79, "hydrostatic_bulk_modulus_GPa": 85.8}, "ground_state": {"method": "r²SCAN", "program": "dft", "energy_above_hull_meV_per_atom": 0, "band_gap_eV": 5.2, "magnetic_order": "none"}, "notes_on_the_results": {"notes": ["With 2% less and more volume (steps of 0.02 in ln V), and the shape and atoms relaxed, the pressure changes by +1.79 and −1.64 GPa, which is a bulk modulus of 85.8 GPa. Each 1% of volume changes a by 0.33%, b by 0.41% and c by 0.26%.", "The r²SCAN gap changes by +13 meV when squeezed and by −13 meV when stretched, so dE/d ln V is −0.64 eV and dE/dP is 7.5 meV per GPa.", "The least direct gap changes by +16 meV when squeezed and by −15 meV when stretched, so its dE/d ln V is −0.79 eV and its dE/dP is 9.2 meV per GPa.", "A slope of under 1 eV in the volume is within the method's error, so even its sign is unsure.", "The remaining notes are on the crystal's structure and ground state.", "Learned potentials relaxed some other structures of this formula and put them higher, and DFT didn't calculate them, so one may still be lower."]}, "run_times": {"this_property": ["r²SCAN relaxation in a fixed cell, 6 runs (18 atoms, 200 k-points): from 8 s (1 step) to 14 s (4 steps) on 16 vCPUs (AMD EPYC), summing to 66 s.", "r²SCAN single point with band energies, 3 runs (18 atoms): from 11 s (60 k-points, bands at 42 k-points) to 13 s (54 k-points, bands at 36 k-points) on 4 vCPUs (AMD EPYC), summing to 36 s.", "Together these used 20 vCPU-minutes."]}}